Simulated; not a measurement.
{"formula": "Rb4HgBi2", "space_group": "R-3m", "property": "refractive index and optical absorption", "method": {"name": "r²SCAN with spin–orbit coupling, by independent particles, with the shift that would give HSE06's gap without the coupling, and without excitons, local fields or phonons", "program": "dft", "known_error": "In our tests it missed 15 measured gaps of compounds of Tl, Pb or Bi by 0.4 eV on average, mostly too low, and eight refractive indices were 4% too high."}, "notes": ["Each transition is smeared by 0.1 eV, which limits how well an onset is placed.", "The remaining notes are on the crystal's structure and ground state.", "The ground state's two gaps alone don't show whether spin–orbit coupling has inverted the bands.", "Without spin–orbit coupling, the gap in r²SCAN+rVV10 of a compound of Pb, Bi or Po can be far wider than the real one, as it is in PbTe and Bi₂Te₃.", "With spin–orbit coupling a gap in r²SCAN+rVV10 is usually too narrow, unless the bands are inverted, so it needn't be nearer the real one than the gap without."], "values": {"refractive_index_at_long_wavelengths": 2.59, "electronic_permittivity": 6.73, "refractive_index_at_589_nm": 3.23, "refractive_index_at_589_nm_by_polarisation": {"across c": 2.48, "along c": 4.36}, "birefringence_at_long_wavelengths": 0.802, "birefringence_at_589_nm": 1.877, "abbe_number": null, "onset_of_direct_absorption_at_1_per_μm_eV": 1.12, "onset_above_band_gap_eV": 0.58, "onset_of_direct_absorption_at_10_per_μm_eV": 1.67, "direct_absorption_at_589_nm_per_μm": 12, "efficiency_of_an_ideal_solar_cell_0.5_μm_thick_by_direct_absorption_percent": 11.7}, "structure": {"cell": {"a": 6.275, "c": 30.921}, "sites": [["Rb", "6c", 0, 0, 0.2076], ["Rb", "6c", 0, 0, 0.3792], ["Hg", "3a", 0, 0, 0], ["Bi", "6c", 0, 0, 0.0886]], "relaxed_in": "r²SCAN+rVV10", "starting_structure": "a calculated one from the Open Quantum Materials Database"}, "ground_state": {"method": "r²SCAN+rVV10", "program": "dft", "energy_above_hull_meV_per_atom": 0, "magnetic_order": "none"}, "notes_on_the_results": {"notes": ["Every transition is moved up by 0.17 eV, which without the coupling would make the least direct gap 0.98 eV, as in HSE06. The coupling narrows r²SCAN's least direct gap by 0.43 eV, to 0.37 eV, which the shift makes 0.54 eV. It narrows r²SCAN's band gap by 0.38 eV, and the same change turns the 0.93 eV in HSE06 into 0.54 eV.", "Direct absorption that is under 1 per μm, but can still matter in a thick piece, begins at the least direct gap of 0.54 eV.", "Some polarisation reaches 1 per μm at 1.09 eV, and at 1.20 eV all of them do, a spread of 0.10 eV. By axis, it is first reached at 1.09 eV across c and 1.20 eV along c.", "Up to 8 eV, the mean ε₂, smoothed by 0.1 eV, has peaks of 10 at 2.5 eV and 2.8 at 5.9 eV.", "Light of 589 nm lies above the direct gap, so the index there is the real part of a complex one, which we haven't tested and which can change fast with the wavelength. The mean index doesn't rise from 656 nm to 486, where it is 2.94 and 2.71, so it has no Abbe number.", "Sunlight (AM1.5G) offers 65.2 mA/cm² above the band gap of 0.54 eV, of which a film 500 nm thick on a mirror, with no reflection at its front, absorbs 46.8. With only the radiative loss of a perfect absorber with that gap, a film's efficiency would be 11.7%.", "Without the coupling, by the same functional and shift, absorption would reach 1 per μm at 1.49 eV, which is 0.56 eV above its band gap of 0.93 eV; the spread between polarisations would be 0.19 eV; at 589 nm the absorption would be 14 per μm and the index 3.73; a film's efficiency would be 18.9%."]}, "run_times": {"this_property": ["r²SCAN single point, 2 runs (7 atoms): 9 s (32 k-points) and 15 s (108 k-points) on 4 vCPUs (Intel Xeon).", "r²SCAN single point with band energies, 2 runs (7 atoms, 64 k-points): 20 s (bands at 49 k-points) and 21 s (bands at 16 k-points) on 4 vCPUs (Intel Xeon).", "HSE06 single point with band energies (7 atoms, 49 k-points, bands at 3 k-points): 38 s on 16 vCPUs (Intel Xeon).", "r²SCAN+SOC single point with band energies (7 atoms, 49 k-points, with a search for the band edges over many further k-points): 12 s on 16 vCPUs (Intel Xeon).", "r²SCAN+SOC ground state and band symmetries (7 atoms, 4×4×4 k-mesh): 38 s on 16 vCPUs (Intel Xeon).", "r²SCAN+SOC single point with independent-particle optics (7 atoms, 108 k-points, 2,916-point k-mesh for the optics, 202 bands): 8.6 min on 16 vCPUs (Intel Xeon).", "r²SCAN single point with independent-particle optics (7 atoms, 108 k-points, 2,916-point k-mesh for the optics, 101 bands): 52 s on 16 vCPUs (Intel Xeon).", "r²SCAN single point with independent-particle optics (7 atoms, 108 k-points, 101 bands, k·p interpolation between the k-points): 51 s on 4 vCPUs (Intel Xeon).", "Together these used 3.0 vCPU-hours."]}}